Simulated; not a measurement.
{"material": "amorphous Si₈₈B₁₂ oxynitride with 80% N", "family": "silicate glasses and oxynitrides", "design": {"base": "Si", "second": "B", "second_percent": 12, "third": null, "third_percent": 0, "fourth": null, "fourth_percent": 0, "nitrogen": 80}, "nominal_atomic_percent": {"B": 5.03, "N": 46.47, "O": 11.62, "Si": 36.89}, "method": "One cell of this glass, which learned potentials quenched from the melt and DFT then relaxed. One cell's values scatter about the glass's. Springs kept the hot anions from pairing. So fast a quench leaves more disorder than a real glass has, and the composition may really crystallise or unmix. VASP then calculated the cells in r²SCAN+rVV10 at one k-point, without spin. A cell counts as relaxed if no force is over 0.15 eV/Å. A learned potential proposes how the ions follow a strain or a field, and directions in which it slides are pinned. That can leave one cell's modulus a fifth too high. The moduli are Voigt's averages, an upper bound. Neighbours are counted within 1.32 times the cation's usual distance to its three nearest anions, and their means are over the cations. The mean bond length averages each kind of bond's median. The formation energy is from the elements' crystals and molecules, whose runs had their own cutoff and k-meshes, with no correction. The electrons' responses are plain r²SCAN's. The spectrum is of independent electrons on a finer mesh, with the empty bands raised by HSE06's shift. Tauc's line is fitted where α is 30,000 to 200,000 per cm, and no gap is given where it ends well below the cells' lowest transitions. The index is at 633 nm, from ε∞ in a finite field, with that spectrum's dispersion.", "check_against_measurements": {"summary": "Against measurements on dense films and bulk glasses of oxides and oxynitrides, this method's mean error, and its root-mean-square error in a change, were: density 1% low and 5% (45 cases); Young's modulus 18% low and 21% (29 cases); index 1% high and 3% (34 cases); dielectric constant κ 3% low and 37% (76 cases); Tauc gap 13% low and 23% (31 cases, and 1 with no value). Over amorphous materials of all sorts, they were 1% high and 2% for 50 bond lengths, and 1% high and 13% for 53 coordination numbers. No formation energy or thermal conductivity was compared.", "properties": {"density": {"bar": "met", "least_change_taken_as_resolved": "12%"}, "Young's modulus": {"bar": "missed, with an error in a change of 21% (23% among films), against a bar of 11% and 64% for predicting no change", "least_change_taken_as_resolved": "26%"}, "refractive index": {"bar": "missed, with an error in a change of 4.1% among films, against a bar of 3.5% and 19% for predicting no change", "least_change_taken_as_resolved": "7%"}, "dielectric constant κ": {"bar": "missed, with an error in a change of 37% (45% among films), against a bar of 15% and 90% for predicting no change", "least_change_taken_as_resolved": "45%"}, "Tauc gap": {"bar": "missed, with an error in a change of 23%, against a bar of 9% and 39% for predicting no change", "least_change_taken_as_resolved": "26%"}, "mean bond length": {"bar": "missed, with an error in a change of 2.7% among films, against a bar of 2% and 22% for predicting no change", "least_change_taken_as_resolved": "4%"}, "mean coordination number": {"bar": "missed, with an error in a change of 13% (15% among films), against a bar of 10% and 69% for predicting no change", "least_change_taken_as_resolved": "17%"}}}, "atoms_in_the_cell": {"B": 5, "N": 45, "O": 12, "Si": 36}, "density_g_per_cm3": 2.993, "youngs_modulus_gpa": 251.311, "mean_coordination": 3.927, "mean_bond_length_angstrom": 1.699, "formation_energy_ev_per_atom": -1.4, "bulk_modulus_gpa": 172.004, "shear_modulus_gpa": 100.006, "failures": [], "structure_from_the_learned_potential": {"cubic_cell_side_angstrom": 10.158, "positions_angstrom": {"B": [[4.705, 5.637, 3.628], [9.844, 3.119, 9.084], [5.817, 4.205, 2.582], [8.967, 6.438, 6.901], [4.604, 7.253, 0.372]], "N": [[6.632, 4.218, 6.504], [9.316, 8.717, 2.121], [5.877, 3.807, 8.996], [8.393, 5.867, 8.24], [5.196, 1.026, 2.445], [1.788, 9.028, 6.224], [9.782, 2.116, 0.039], [7.288, 1.039, 8.458], [6.951, 2.313, 0.757], [7.661, 6.769, 0.894], [2.187, 1.97, 9.962], [3.299, 7.372, 9.926], [1.513, 6.535, 7.993], [3.284, 0.057, 4.171], [9.589, 7.715, 6.922], [7.814, 2.009, 5.729], [1.19, 1.084, 2.444], [6.403, 3.24, 3.463], [0.565, 4.26, 9.263], [5.452, 6.172, 9.961], [9.707, 6.197, 3.093], [4.703, 1.499, 8.609], [9.13, 5.319, 5.981], [7.324, 0.388, 3.533], [2.592, 1.325, 7.131], [3.265, 9.695, 1.39], [0.953, 9.554, 0.239], [3.258, 4.65, 9.52], [8.976, 3.07, 7.924], [10.15, 6.838, 0.258], [3.694, 7.548, 5.061], [3.084, 2.76, 3.604], [4.28, 5.812, 7.43], [9.749, 0.375, 6.982], [9.351, 8.808, 4.535], [5.194, 8.013, 1.462], [1.715, 8.204, 3.137], [6.63, 8.267, 8.55], [7.361, 9.536, 6.171], [5.367, 1.625, 5.242], [1.239, 6.414, 5.097], [3.323, 5.673, 3.117], [5.914, 5.64, 2.842], [4.681, 9.653, 6.603], [4.728, 3.896, 1.582]], "O": [[6.013, 10.09, 0.274], [4.862, 5.261, 4.937], [8.578, 2.217, 2.53], [8.864, 4.435, 1.11], [7.051, 7.943, 3.315], [3.026, 9.673, 8.895], [8.599, 9.28, 9.831], [4.236, 3.192, 6.733], [0.552, 3.77, 4.067], [6.103, 7.27, 6.168], [1.879, 3.979, 1.531], [0.997, 1.408, 5.044]], "Si": [[4.702, 6.51, 5.948], [4.959, 9.768, 1.503], [6.554, 3.084, 5.199], [1.115, 7.457, 6.546], [4.365, 1.485, 6.846], [8.577, 2.821, 1.055], [8.167, 9.131, 3.31], [7.02, 6.761, 9.412], [6.456, 7.064, 2.103], [3.418, 9.162, 5.567], [6.079, 8.703, 6.944], [8.211, 4.405, 7.162], [7.152, 9.719, 9.326], [6.87, 1.762, 2.47], [3.217, 4.06, 2.462], [3.065, 1.123, 8.782], [0.93, 1.131, 0.698], [1.243, 0.556, 6.411], [1.358, 2.311, 3.767], [0.051, 7.893, 3.357], [9.765, 8.577, 0.515], [0.204, 5.925, 8.993], [2.504, 6.907, 3.998], [2.271, 9.84, 2.797], [4.239, 1.449, 3.796], [5.168, 4.257, 7.467], [9.121, 5.992, 1.449], [6.928, 0.659, 5.137], [0.039, 5.269, 4.527], [1.989, 3.685, 10.073], [8.47, 1.538, 7.285], [4.876, 4.572, 0.01], [6.159, 2.094, 9.347], [9.04, 9.15, 6.164], [2.552, 8.919, 0.055], [3.097, 6.149, 8.658]]}}, "structure_relaxed_by_dft": {"cubic_cell_side_angstrom": 10.155, "positions_angstrom": {"B": [[4.709, 5.648, 3.63], [9.843, 3.123, 9.082], [5.824, 4.201, 2.564], [8.967, 6.443, 6.888], [4.595, 7.258, 0.378]], "N": [[6.636, 4.226, 6.503], [9.315, 8.712, 2.127], [5.871, 3.804, 8.994], [8.409, 5.867, 8.239], [5.192, 1.022, 2.445], [1.795, 9.022, 6.211], [9.776, 2.123, 0.049], [7.291, 1.039, 8.459], [6.949, 2.319, 0.767], [7.656, 6.751, 0.901], [2.178, 1.97, 9.949], [3.289, 7.368, 9.928], [1.508, 6.528, 7.989], [3.282, 0.057, 4.163], [9.589, 7.715, 6.926], [7.806, 2.008, 5.732], [1.193, 1.08, 2.438], [6.391, 3.239, 3.465], [0.559, 4.263, 9.261], [5.436, 6.176, 9.949], [9.71, 6.19, 3.091], [4.709, 1.496, 8.595], [9.135, 5.321, 5.976], [7.31, 0.382, 3.536], [2.594, 1.325, 7.122], [3.263, 9.692, 1.385], [0.948, 9.545, 0.238], [3.247, 4.647, 9.514], [8.975, 3.071, 7.926], [10.144, 6.835, 0.265], [3.701, 7.545, 5.044], [3.078, 2.759, 3.601], [4.27, 5.81, 7.422], [9.754, 0.38, 6.985], [9.352, 8.81, 4.537], [5.201, 8.015, 1.46], [1.715, 8.194, 3.13], [6.623, 8.261, 8.546], [7.368, 9.533, 6.181], [5.361, 1.627, 5.24], [1.237, 6.412, 5.092], [3.329, 5.672, 3.113], [5.92, 5.633, 2.842], [4.692, 9.655, 6.574], [4.723, 3.891, 1.577]], "O": [[6.018, 10.104, 0.278], [4.855, 5.258, 4.934], [8.578, 2.205, 2.547], [8.86, 4.424, 1.12], [7.054, 7.939, 3.325], [3.022, 9.673, 8.89], [8.585, 9.272, 9.842], [4.242, 3.198, 6.728], [0.559, 3.768, 4.06], [6.102, 7.261, 6.163], [1.87, 3.968, 1.533], [0.996, 1.404, 5.038]], "Si": [[4.698, 6.505, 5.944], [4.956, 9.766, 1.502], [6.549, 3.091, 5.199], [1.122, 7.451, 6.543], [4.359, 1.492, 6.833], [8.577, 2.811, 1.07], [8.168, 9.13, 3.316], [7.01, 6.758, 9.424], [6.456, 7.057, 2.114], [3.422, 9.159, 5.548], [6.08, 8.697, 6.934], [8.22, 4.405, 7.156], [7.146, 9.713, 9.317], [6.862, 1.763, 2.477], [3.213, 4.06, 2.458], [3.07, 1.128, 8.778], [0.922, 1.129, 0.694], [1.245, 0.551, 6.404], [1.353, 2.305, 3.757], [0.05, 7.886, 3.364], [9.758, 8.566, 0.52], [0.195, 5.925, 8.991], [2.502, 6.9, 3.993], [2.268, 9.83, 2.79], [4.233, 1.451, 3.792], [5.171, 4.267, 7.464], [9.118, 5.984, 1.452], [6.927, 0.65, 5.141], [0.039, 5.266, 4.522], [1.979, 3.687, 10.067], [8.47, 1.541, 7.283], [4.865, 4.574, 0.008], [6.162, 2.094, 9.348], [9.047, 9.146, 6.168], [2.548, 8.915, 0.052], [3.092, 6.145, 8.657]]}}, "run_times": ["melt and quench on the learned potential PET-MAD-S 1.6 (with VASP's single points, to correct its pressure), 6 runs (98 to 100 atoms): 10,245 to 10,602 s each on 4 vCPUs (AMD EPYC).", "r²SCAN+rVV10 relaxation in VASP, 6 runs (98 to 100 atoms): 248 to 352 s each on 16 vCPUs (AMD EPYC).", "r²SCAN response to a field in VASP, 4 runs (98 to 100 atoms): 665 to 1,272 s each on 16 vCPUs (AMD EPYC).", "r²SCAN+rVV10 force constants in VASP, 4 runs (98 to 100 atoms): 385 to 888 s each on 16 vCPUs (AMD EPYC).", "r²SCAN+rVV10 elastic constants in VASP, 6 runs (98 to 100 atoms): 385 to 816 s each on 16 vCPUs (AMD EPYC, Intel Xeon).", "HSE06 levels in VASP, 4 runs (98 to 100 atoms): 88 to 172 s each on 16 vCPUs (AMD EPYC).", "r²SCAN optical spectrum in VASP, 4 runs (98 to 100 atoms): 206 to 525 s each on 16 vCPUs (AMD EPYC, Intel Xeon)."]}